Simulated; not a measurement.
{"material": "amorphous Ta₀.₈Ga₀.₂O₂.₃ on 4H-SiC", "family": "amorphous insulators on GaN and silicon carbide", "design": {"channel": "4H-SiC", "host": "Ta", "guest": "Ga", "share": 0.2, "nitrogen": 0}, "what": "one periodic stack of amorphous Ta₀.₈Ga₀.₂O₂.₃ and 4H-SiC(0001), with two interfaces", "formula": "Ga6Ta24C120H24O81Si120", "method": "Quenched from the melt with the learned potential PET-MAD, and partly relaxed in r²SCAN with the channel's inner planes held. The barriers use this stack's line-up, HSE06 edges for the channel, and dielectric-dependent PBE0 edges for the vibrating glass. The channel is two mirrored halves, whose backs are capped with hydrogen and face each other across a gap.", "check_against_measurements": {"summary": "Barriers for holes were compared with 18 photoemission values from three groups, mostly of simple oxides on GaN. A change of insulator within one group's values was 0.63 eV off, against 1.03 eV for predicting no change, but among the metal oxides alone it was hardly better than predicting no change. Barriers for electrons failed the same check (1.6 eV off, no better than no change), and oxynitrides, the interface's own dipole and the other properties are unchecked.", "properties": {"barrier for holes": {"bar": "missed, with an error in a change of 0.63 eV, where 0.5 was allowed and predicting no change gives 1.03", "least_change_taken_as_resolved": "0.65 eV"}}, "failed": {"barrier for electrons": "an error in a change of 1.63 eV, against a bar of 0.50 and 1.60 for predicting no change"}}, "known_limit": "Against 12 measured cases on GaN and SiC, ten of this method's conduction edges were within about 0.8 eV, as often high as low. MgO's was about 3 eV too low, and that of an oxide of Al and Ti 1.5 eV too high. So a change in the barrier for electrons between insulators was no better than predicting none.", "caveats": ["By our own rule, a cell is partly crystallised if its cations' strongest Bragg peak is over half a perfect crystal's. Glassy ones have 0.15 to 0.4 of it, and some lie between.", "The hybrid's gaps of these glasses can miss those of real films by about 2 eV either way. Silica's is 9.9 eV against a measured 8.9 (Afanas'ev and Stesmans, 2000), and MgO's barriers on GaN are 2.3 eV for holes and 0.1 for electrons, against a measured 1.2 and 2.8 (Supardan and colleagues, 2019)."], "quench_ps": 13.8, "partly_crystallised": false, "strongest_bragg_peak_of_the_cations": 0.456, "barriers_ev": {"electrons": 0.424, "holes": 2.217}, "r2scan_gap_at_one_k_point_ev": 2.586, "largest_force_left_ev_angstrom": 0.105, "structure_from_learned_potential": {"lattice_angstrom": [[9.228, 5.328, 0.0], [-9.228, 5.328, 0.0], [0.0, 0.0, 46.187]], "sites_fractional": [["Si", 0.9974, 0.5011, 0.5929], ["Si", 0.1638, 0.8408, 0.5955], ["Si", 0.9994, 0.0026, 0.5944], ["Si", 0.1676, 0.34, 0.5932], ["Si", 0.3358, 0.6725, 0.5937], ["Si", 0.3387, 0.173, 0.5924], ["Si", 0.4977, 0.504, 0.5931], ["Si", 0.6673, 0.8388, 0.594], ["Si", 0.498, 0.0006, 0.5938], ["Si", 0.6682, 0.3395, 0.5934], ["Si", 0.832, 0.6692, 0.5923], ["Si", 0.8382, 0.1708, 0.5934], ["C", 0.1666, 0.672, 0.5817], ["C", 0.3328, 0.0027, 0.5801], ["C", 0.1681, 0.171, 0.5809], ["C", 0.3324, 0.5047, 0.5793], ["C", 0.5006, 0.8365, 0.5796], ["C", 0.5025, 0.3395, 0.5791], ["C", 0.6653, 0.6705, 0.5801], ["C", 0.8344, 0.0032, 0.5798], ["C", 0.6675, 0.1693, 0.5812], ["C", 0.8338, 0.5033, 0.5788], ["C", 0.9992, 0.837, 0.5798], ["C", 0.0012, 0.3371, 0.5791], ["Si", 0.1666, 0.6679, 0.5397], ["Si", 0.3329, 0.9999, 0.5391], ["Si", 0.1666, 0.1673, 0.5393], ["Si", 0.3331, 0.5009, 0.5388], ["Si", 0.5002, 0.8337, 0.539], ["Si", 0.5007, 0.3346, 0.5387], ["Si", 0.6663, 0.6674, 0.5391], ["Si", 0.8334, 0.0003, 0.5391], ["Si", 0.6667, 0.1669, 0.5395], ["Si", 0.8334, 0.5004, 0.5385], ["Si", 0.0001, 0.8341, 0.5391], ["Si", 0.0002, 0.3339, 0.5386], ["C", 0.1667, 0.5, 0.5253], ["C", 0.3333, 0.8333, 0.5253], ["C", 0.1667, 1.0, 0.5253], ["C", 0.3333, 0.3333, 0.5253], ["C", 0.5, 0.6667, 0.5253], ["C", 0.5, 0.1667, 0.5253], ["C", 0.6667, 0.5, 0.5253], ["C", 0.8333, 0.8333, 0.5253], ["C", 0.6667, 1.0, 0.5253], ["C", 0.8333, 0.3333, 0.5253], ["C", 0.0, 0.6667, 0.5253], ["C", 0.0, 0.1667, 0.5253], ["Si", 0.1667, 0.5, 0.4843], ["Si", 0.3333, 0.8333, 0.4843], ["Si", 0.1667, 1.0, 0.4843], ["Si", 0.3333, 0.3333, 0.4843], ["Si", 0.5, 0.6667, 0.4843], ["Si", 0.5, 0.1667, 0.4843], ["Si", 0.6667, 0.5, 0.4843], ["Si", 0.8333, 0.8333, 0.4843], ["Si", 0.6667, 1.0, 0.4843], ["Si", 0.8333, 0.3333, 0.4843], ["Si", 0.0, 0.6667, 0.4843], ["Si", 0.0, 0.1667, 0.4843], ["C", 0.1667, 0.6667, 0.4707], ["C", 0.3333, 0.0, 0.4707], ["C", 0.1667, 0.1667, 0.4707], ["C", 0.3333, 0.5, 0.4707], ["C", 0.5, 0.8333, 0.4707], ["C", 0.5, 0.3333, 0.4707], ["C", 0.6667, 0.6667, 0.4707], ["C", 0.8333, 0.0, 0.4707], ["C", 0.6667, 0.1667, 0.4707], ["C", 0.8333, 0.5, 0.4707], ["C", 0.0, 0.8333, 0.4707], ["C", 0.0, 0.3333, 0.4707], ["Si", 0.1667, 0.6667, 0.4298], ["Si", 0.3333, 0.0, 0.4298], ["Si", 0.1667, 0.1667, 0.4298], ["Si", 0.3333, 0.5, 0.4298], ["Si", 0.5, 0.8333, 0.4298], ["Si", 0.5, 0.3333, 0.4298], ["Si", 0.6667, 0.6667, 0.4298], ["Si", 0.8333, 0.0, 0.4298], ["Si", 0.6667, 0.1667, 0.4298], ["Si", 0.8333, 0.5, 0.4298], ["Si", 0.0, 0.8333, 0.4298], ["Si", 0.0, 0.3333, 0.4298], ["C", 1.0, 0.5, 0.4163], ["C", 0.1667, 0.8333, 0.4163], ["C", 0.0, 0.0, 0.4163], ["C", 0.1667, 0.3333, 0.4163], ["C", 0.3333, 0.6667, 0.4163], ["C", 0.3333, 0.1667, 0.4163], ["C", 0.5, 0.5, 0.4163], ["C", 0.6667, 0.8333, 0.4163], ["C", 0.5, 1.0, 0.4163], ["C", 0.6667, 0.3333, 0.4163], ["C", 0.8333, 0.6667, 0.4163], ["C", 0.8333, 0.1667, 0.4163], ["Si", 1.0, 0.5, 0.3753], ["Si", 0.1667, 0.8333, 0.3753], ["Si", 0.0, 0.0, 0.3753], ["Si", 0.1667, 0.3333, 0.3753], ["Si", 0.3333, 0.6667, 0.3753], ["Si", 0.3333, 0.1667, 0.3753], ["Si", 0.5, 0.5, 0.3753], ["Si", 0.6667, 0.8333, 0.3753], ["Si", 0.5, 1.0, 0.3753], ["Si", 0.6667, 0.3333, 0.3753], ["Si", 0.8333, 0.6667, 0.3753], ["Si", 0.8333, 0.1667, 0.3753], ["C", 0.1667, 0.6667, 0.3616], ["C", 0.3333, 0.0, 0.3616], ["C", 0.1667, 0.1667, 0.3616], ["C", 0.3333, 0.5, 0.3616], ["C", 0.5, 0.8333, 0.3616], ["C", 0.5, 0.3333, 0.3616], ["C", 0.6667, 0.6667, 0.3616], ["C", 0.8333, 0.0, 0.3616], ["C", 0.6667, 0.1667, 0.3616], ["C", 0.8333, 0.5, 0.3616], ["C", 0.0, 0.8333, 0.3616], ["C", 0.0, 0.3333, 0.3616], ["H", 0.1667, 0.6667, 0.3385], ["H", 0.3333, 0.0, 0.3385], ["H", 0.1667, 0.1667, 0.3385], ["H", 0.3333, 0.5, 0.3385], ["H", 0.5, 0.8333, 0.3385], ["H", 0.5, 0.3333, 0.3385], ["H", 0.6667, 0.6667, 0.3385], ["H", 0.8333, 0.0, 0.3385], ["H", 0.6667, 0.1667, 0.3385], ["H", 0.8333, 0.5, 0.3385], ["H", 0.0, 0.8333, 0.3385], ["H", 0.0, 0.3333, 0.3385], ["Si", 0.9988, 0.5039, 0.9992], ["Si", 0.166, 0.8336, 0.0011], ["Si", 0.9994, 0.0028, 0.0007], ["Si", 0.1683, 0.3337, 0.0009], ["Si", 0.3328, 0.6656, 0.0004], ["Si", 0.3288, 0.1639, 0.0003], ["Si", 0.5025, 0.5057, 0.9996], ["Si", 0.6684, 0.8365, 0.9995], ["Si", 0.4955, 0.9985, 0.0003], ["Si", 0.6707, 0.3373, 0.9983], ["Si", 0.8341, 0.6678, 0.0004], ["Si", 0.8305, 0.164, 0.9994], ["C", 0.1668, 0.6669, 0.0136], ["C", 0.3318, 0.0006, 0.0146], ["C", 0.1659, 0.1676, 0.0145], ["C", 0.3341, 0.5003, 0.0141], ["C", 0.5001, 0.8334, 0.0131], ["C", 0.5001, 0.3345, 0.0115], ["C", 0.668, 0.6697, 0.0134], ["C", 0.8326, 0.0006, 0.0141], ["C", 0.6651, 0.1676, 0.0125], ["C", 0.8333, 0.5015, 0.0141], ["C", 0.9995, 0.8351, 0.0135], ["C", 0.9993, 0.3345, 0.012], ["Si", 0.1666, 0.6665, 0.0545], ["Si", 0.3331, 0.0002, 0.0549], ["Si", 0.1666, 0.1668, 0.0549], ["Si", 0.3336, 0.5, 0.0547], ["Si", 0.5001, 0.8333, 0.0543], ["Si", 0.5003, 0.3336, 0.0537], ["Si", 0.6669, 0.6672, 0.0544], ["Si", 0.833, 1.0, 0.0546], ["Si", 0.6664, 0.1671, 0.0539], ["Si", 0.8332, 0.5, 0.0545], ["Si", 0.9997, 0.8336, 0.0545], ["Si", 0.9996, 0.3335, 0.0539], ["C", 0.1667, 0.5, 0.068], ["C", 0.3333, 0.8333, 0.068], ["C", 0.1667, 1.0, 0.068], ["C", 0.3333, 0.3333, 0.068], ["C", 0.5, 0.6667, 0.068], ["C", 0.5, 0.1667, 0.068], ["C", 0.6667, 0.5, 0.068], ["C", 0.8333, 0.8333, 0.068], ["C", 0.6667, 1.0, 0.068], ["C", 0.8333, 0.3333, 0.068], ["C", 0.0, 0.6667, 0.068], ["C", 0.0, 0.1667, 0.068], ["Si", 0.1667, 0.5, 0.109], ["Si", 0.3333, 0.8333, 0.109], ["Si", 0.1667, 1.0, 0.109], ["Si", 0.3333, 0.3333, 0.109], ["Si", 0.5, 0.6667, 0.109], ["Si", 0.5, 0.1667, 0.109], ["Si", 0.6667, 0.5, 0.109], ["Si", 0.8333, 0.8333, 0.109], ["Si", 0.6667, 1.0, 0.109], ["Si", 0.8333, 0.3333, 0.109], ["Si", 0.0, 0.6667, 0.109], ["Si", 0.0, 0.1667, 0.109], ["C", 0.1667, 0.6667, 0.1227], ["C", 0.3333, 0.0, 0.1227], ["C", 0.1667, 0.1667, 0.1227], ["C", 0.3333, 0.5, 0.1227], ["C", 0.5, 0.8333, 0.1227], ["C", 0.5, 0.3333, 0.1227], ["C", 0.6667, 0.6667, 0.1227], ["C", 0.8333, 0.0, 0.1227], ["C", 0.6667, 0.1667, 0.1227], ["C", 0.8333, 0.5, 0.1227], ["C", 0.0, 0.8333, 0.1227], ["C", 0.0, 0.3333, 0.1227], ["Si", 0.1667, 0.6667, 0.1636], ["Si", 0.3333, 0.0, 0.1636], ["Si", 0.1667, 0.1667, 0.1636], ["Si", 0.3333, 0.5, 0.1636], ["Si", 0.5, 0.8333, 0.1636], ["Si", 0.5, 0.3333, 0.1636], ["Si", 0.6667, 0.6667, 0.1636], ["Si", 0.8333, 0.0, 0.1636], ["Si", 0.6667, 0.1667, 0.1636], ["Si", 0.8333, 0.5, 0.1636], ["Si", 0.0, 0.8333, 0.1636], ["Si", 0.0, 0.3333, 0.1636], ["C", 1.0, 0.5, 0.1771], ["C", 0.1667, 0.8333, 0.1771], ["C", 0.0, 0.0, 0.1771], ["C", 0.1667, 0.3333, 0.1771], ["C", 0.3333, 0.6667, 0.1771], ["C", 0.3333, 0.1667, 0.1771], ["C", 0.5, 0.5, 0.1771], ["C", 0.6667, 0.8333, 0.1771], ["C", 0.5, 1.0, 0.1771], ["C", 0.6667, 0.3333, 0.1771], ["C", 0.8333, 0.6667, 0.1771], ["C", 0.8333, 0.1667, 0.1771], ["Si", 1.0, 0.5, 0.2181], ["Si", 0.1667, 0.8333, 0.2181], ["Si", 0.0, 0.0, 0.2181], ["Si", 0.1667, 0.3333, 0.2181], ["Si", 0.3333, 0.6667, 0.2181], ["Si", 0.3333, 0.1667, 0.2181], ["Si", 0.5, 0.5, 0.2181], ["Si", 0.6667, 0.8333, 0.2181], ["Si", 0.5, 1.0, 0.2181], ["Si", 0.6667, 0.3333, 0.2181], ["Si", 0.8333, 0.6667, 0.2181], ["Si", 0.8333, 0.1667, 0.2181], ["C", 0.1667, 0.6667, 0.2317], ["C", 0.3333, 0.0, 0.2317], ["C", 0.1667, 0.1667, 0.2317], ["C", 0.3333, 0.5, 0.2317], ["C", 0.5, 0.8333, 0.2317], ["C", 0.5, 0.3333, 0.2317], ["C", 0.6667, 0.6667, 0.2317], ["C", 0.8333, 0.0, 0.2317], ["C", 0.6667, 0.1667, 0.2317], ["C", 0.8333, 0.5, 0.2317], ["C", 0.0, 0.8333, 0.2317], ["C", 0.0, 0.3333, 0.2317], ["H", 0.1667, 0.6667, 0.2549], ["H", 0.3333, 0.0, 0.2549], ["H", 0.1667, 0.1667, 0.2549], ["H", 0.3333, 0.5, 0.2549], ["H", 0.5, 0.8333, 0.2549], ["H", 0.5, 0.3333, 0.2549], ["H", 0.6667, 0.6667, 0.2549], ["H", 0.8333, 0.0, 0.2549], ["H", 0.6667, 0.1667, 0.2549], ["H", 0.8333, 0.5, 0.2549], ["H", 0.0, 0.8333, 0.2549], ["H", 0.0, 0.3333, 0.2549], ["O", 0.4731, 0.1391, 0.923], ["O", 0.946, 0.0593, 0.8526], ["O", 0.4859, 0.9831, 0.629], ["O", 0.8971, 0.8744, 0.6764], ["Ta", 0.8192, 0.9567, 0.8185], ["O", 0.6758, 0.3578, 0.6284], ["O", 0.5693, 0.129, 0.8565], ["O", 0.1714, 0.8372, 0.9658], ["Ta", 0.15, 0.1446, 0.9362], ["Ta", 0.0615, 0.87, 0.667], ["Ta", 0.4311, 0.6594, 0.7608], ["O", 0.5882, 0.1356, 0.7868], ["O", 0.7556, 0.9416, 0.7188], ["Ga", 0.8395, 0.9856, 0.6543], ["Ta", 0.3002, 0.8856, 0.7271], ["O", 0.9869, 0.1377, 0.9173], ["O", 0.1457, 0.8652, 0.7049], ["O", 0.6879, 0.0064, 0.6715], ["O", 0.6586, 0.9746, 0.8246], ["O", 0.1576, 0.7346, 0.7537], ["O", 0.0246, 0.2126, 0.7452], ["O", 0.6783, 0.842, 0.9637], ["O", 0.5178, 0.3238, 0.8841], ["O", 0.3707, 0.3812, 0.6794], ["Ta", 0.6938, 0.3329, 0.7127], ["O", 0.2035, 0.5183, 0.9129], ["O", 0.8095, 0.5003, 0.8476], ["O", 0.8723, 0.6101, 0.7917], ["O", 0.9775, 0.4813, 0.6284], ["O", 0.1791, 0.008, 0.918], ["O", 0.6942, 0.3591, 0.963], ["O", 0.381, 0.6061, 0.8617], ["Ta", 0.2876, 0.6307, 0.8327], ["O", 0.8675, 0.1792, 0.6286], ["O", 0.5726, 0.3215, 0.7432], ["O", 0.9226, 0.8021, 0.7438], ["O", 0.6687, 0.8535, 0.6293], ["O", 0.5064, 0.5297, 0.964], ["O", 0.4281, 0.6688, 0.8005], ["Ta", 0.9558, 0.66, 0.755], ["O", 0.6871, 0.4779, 0.6839], ["O", 0.8608, 0.5064, 0.7304], ["Ta", 0.3902, 0.2253, 0.6669], ["Ta", 0.6077, 0.2021, 0.8946], ["O", 0.6812, 0.0712, 0.9078], ["O", 0.0044, 0.0202, 0.9654], ["O", 0.2505, 0.314, 0.8613], ["O", 0.2127, 0.0779, 0.6754], ["O", 0.6012, 0.6643, 0.752], ["O", 0.3525, 0.6791, 0.6295], ["O", 0.302, 0.1402, 0.9651], ["O", 0.8536, 0.3672, 0.6761], ["O", 0.3531, 0.8353, 0.8261], ["O", 0.4781, 0.6901, 0.677], ["Ta", 0.7924, 0.0198, 0.9309], ["O", 0.7888, 0.3618, 0.9043], ["O", 0.2975, 0.3214, 0.9178], ["O", 0.8161, 0.9421, 0.7794], ["Ta", 0.4643, 0.2194, 0.7776], ["O", 0.9931, 0.9989, 0.6296], ["Ga", 0.9334, 0.4854, 0.8725], ["Ta", 0.7184, 0.5587, 0.8221], ["O", 0.8183, 0.143, 0.9645], ["O", 0.9874, 0.517, 0.9642], ["O", 0.1343, 0.6217, 0.8588], ["O", 0.2564, 0.4842, 0.7558], ["O", 0.961, 0.3311, 0.8624], ["O", 0.372, 0.1016, 0.8127], ["Ta", 0.5079, 0.8751, 0.6604], ["O", 0.8267, 0.6577, 0.6274], ["O", 0.3987, 0.8947, 0.6903], ["O", 0.0045, 0.176, 0.8058], ["O", 0.4766, 0.5026, 0.6282], ["O", 0.5225, 0.1981, 0.6885], ["Ta", 0.4381, 0.4414, 0.8793], ["O", 0.2867, 0.2487, 0.7757], ["O", 0.7619, 0.8489, 0.9144], ["O", 0.9862, 0.6669, 0.6715], ["Ga", 0.7736, 0.8383, 0.7456], ["O", 0.5814, 0.4004, 0.7991], ["Ta", 0.3524, 0.5245, 0.6569], ["O", 0.3271, 0.6439, 0.9651], ["Ta", 0.5002, 0.0298, 0.8213], ["O", 0.7785, 0.7651, 0.825], ["O", 0.1699, 0.4336, 0.8151], ["O", 0.7611, 0.2147, 0.7248], ["Ga", 0.8709, 0.1303, 0.7179], ["O", 0.9948, 0.6066, 0.9064], ["Ta", 0.9968, 0.337, 0.6574], ["Ta", 0.1458, 0.2991, 0.7753], ["O", 0.1866, 0.3327, 0.9649], ["O", 0.1709, 0.4817, 0.675], ["Ta", 0.8369, 0.5101, 0.9373], ["O", 0.7195, 0.5627, 0.9178], ["O", 0.4263, 0.8128, 0.744], ["O", 0.3661, 0.1897, 0.6273], ["O", 0.4864, 0.5845, 0.9115], ["Ga", 0.673, 0.684, 0.9377], ["Ta", 0.0663, 0.2584, 0.8456], ["Ta", 0.3172, 0.9635, 0.9391], ["O", 0.1689, 0.3613, 0.629], ["Ga", 0.1863, 0.667, 0.8985], ["O", 0.1552, 0.8584, 0.6304], ["Ta", 0.3246, 0.5016, 0.9388], ["Ta", 0.8179, 0.5138, 0.6545], ["O", 0.4683, 0.9832, 0.9655], ["O", 0.8293, 0.6626, 0.9647], ["O", 0.3197, 0.8414, 0.9108], ["O", 0.5639, 0.5289, 0.8482], ["O", 0.9642, 0.179, 0.6809], ["O", 0.359, 0.0512, 0.7483]]}, "structure_after_r2scan": {"lattice_angstrom": [[9.228, 5.328, 0.0], [-9.228, 5.328, 0.0], [0.0, 0.0, 46.187]], "sites_fractional": [["Si", 0.9978, 0.4974, 0.5929], ["Si", 0.1646, 0.8371, 0.5954], ["Si", 0.0011, 0.9999, 0.5933], ["Si", 0.1681, 0.3367, 0.5925], ["Si", 0.3371, 0.6691, 0.5936], ["Si", 0.3387, 0.1692, 0.592], ["Si", 0.4978, 0.4996, 0.5925], ["Si", 0.6684, 0.8352, 0.593], ["Si", 0.4997, 0.9975, 0.5938], ["Si", 0.6678, 0.336, 0.5932], ["Si", 0.8326, 0.666, 0.5924], ["Si", 0.8381, 0.1674, 0.5928], ["C", 0.1673, 0.6687, 0.582], ["C", 0.3337, 0.9992, 0.5803], ["C", 0.1692, 0.1685, 0.5805], ["C", 0.3331, 0.502, 0.579], ["C", 0.5013, 0.8337, 0.5794], ["C", 0.5024, 0.3358, 0.5789], ["C", 0.6661, 0.667, 0.58], ["C", 0.8351, 0.0005, 0.5793], ["C", 0.6678, 0.1667, 0.5811], ["C", 0.8344, 0.5005, 0.5789], ["C", 0.9998, 0.8334, 0.5797], ["C", 0.0014, 0.3343, 0.5789], ["Si", 0.1667, 0.6673, 0.5397], ["Si", 0.3331, 0.9992, 0.5392], ["Si", 0.1669, 0.1669, 0.5391], ["Si", 0.3331, 0.5005, 0.5386], ["Si", 0.5001, 0.8332, 0.5388], ["Si", 0.5007, 0.334, 0.5385], ["Si", 0.6664, 0.6667, 0.5389], ["Si", 0.8335, 0.9998, 0.5388], ["Si", 0.6667, 0.1665, 0.5394], ["Si", 0.8335, 0.5, 0.5386], ["Si", 0.0001, 0.8332, 0.539], ["Si", 0.0002, 0.3335, 0.5385], ["C", 0.1667, 0.5, 0.5253], ["C", 0.3333, 0.8333, 0.5253], ["C", 0.1667, 1.0, 0.5253], ["C", 0.3333, 0.3333, 0.5253], ["C", 0.5, 0.6667, 0.5253], ["C", 0.5, 0.1667, 0.5253], ["C", 0.6667, 0.5, 0.5253], ["C", 0.8333, 0.8333, 0.5253], ["C", 0.6667, 1.0, 0.5253], ["C", 0.8333, 0.3333, 0.5253], ["C", 0.0, 0.6667, 0.5253], ["C", 0.0, 0.1667, 0.5253], ["Si", 0.1667, 0.5, 0.4843], ["Si", 0.3333, 0.8333, 0.4843], ["Si", 0.1667, 1.0, 0.4843], ["Si", 0.3333, 0.3333, 0.4843], ["Si", 0.5, 0.6667, 0.4843], ["Si", 0.5, 0.1667, 0.4843], ["Si", 0.6667, 0.5, 0.4843], ["Si", 0.8333, 0.8333, 0.4843], ["Si", 0.6667, 1.0, 0.4843], ["Si", 0.8333, 0.3333, 0.4843], ["Si", 0.0, 0.6667, 0.4843], ["Si", 0.0, 0.1667, 0.4843], ["C", 0.1667, 0.6667, 0.4707], ["C", 0.3333, 0.0, 0.4707], ["C", 0.1667, 0.1667, 0.4707], ["C", 0.3333, 0.5, 0.4707], ["C", 0.5, 0.8333, 0.4707], ["C", 0.5, 0.3333, 0.4707], ["C", 0.6667, 0.6667, 0.4707], ["C", 0.8333, 0.0, 0.4707], ["C", 0.6667, 0.1667, 0.4707], ["C", 0.8333, 0.5, 0.4707], ["C", 0.0, 0.8333, 0.4707], ["C", 0.0, 0.3333, 0.4707], ["Si", 0.1667, 0.6667, 0.4298], ["Si", 0.3333, 0.0, 0.4298], ["Si", 0.1667, 0.1667, 0.4298], ["Si", 0.3333, 0.5, 0.4298], ["Si", 0.5, 0.8333, 0.4298], ["Si", 0.5, 0.3333, 0.4298], ["Si", 0.6667, 0.6667, 0.4298], ["Si", 0.8333, 0.0, 0.4298], ["Si", 0.6667, 0.1667, 0.4298], ["Si", 0.8333, 0.5, 0.4298], ["Si", 0.0, 0.8333, 0.4298], ["Si", 0.0, 0.3333, 0.4298], ["C", 1.0, 0.5, 0.4163], ["C", 0.1667, 0.8333, 0.4163], ["C", 0.0, 0.0, 0.4163], ["C", 0.1667, 0.3333, 0.4163], ["C", 0.3333, 0.6667, 0.4163], ["C", 0.3333, 0.1667, 0.4163], ["C", 0.5, 0.5, 0.4163], ["C", 0.6667, 0.8333, 0.4163], ["C", 0.5, 1.0, 0.4163], ["C", 0.6667, 0.3333, 0.4163], ["C", 0.8333, 0.6667, 0.4163], ["C", 0.8333, 0.1667, 0.4163], ["Si", 1.0, 0.5, 0.3753], ["Si", 0.1667, 0.8333, 0.3753], ["Si", 0.0, 0.0, 0.3753], ["Si", 0.1667, 0.3333, 0.3753], ["Si", 0.3333, 0.6667, 0.3753], ["Si", 0.3333, 0.1667, 0.3753], ["Si", 0.5, 0.5, 0.3753], ["Si", 0.6667, 0.8333, 0.3753], ["Si", 0.5, 1.0, 0.3753], ["Si", 0.6667, 0.3333, 0.3753], ["Si", 0.8333, 0.6667, 0.3753], ["Si", 0.8333, 0.1667, 0.3753], ["C", 0.1667, 0.6667, 0.3616], ["C", 0.3333, 0.0, 0.3616], ["C", 0.1667, 0.1667, 0.3616], ["C", 0.3333, 0.5, 0.3616], ["C", 0.5, 0.8333, 0.3616], ["C", 0.5, 0.3333, 0.3616], ["C", 0.6667, 0.6667, 0.3616], ["C", 0.8333, 0.0, 0.3616], ["C", 0.6667, 0.1667, 0.3616], ["C", 0.8333, 0.5, 0.3616], ["C", 0.0, 0.8333, 0.3616], ["C", 0.0, 0.3333, 0.3616], ["H", 0.1667, 0.6667, 0.3385], ["H", 0.3333, 0.0, 0.3385], ["H", 0.1667, 0.1667, 0.3385], ["H", 0.3333, 0.5, 0.3385], ["H", 0.5, 0.8333, 0.3385], ["H", 0.5, 0.3333, 0.3385], ["H", 0.6667, 0.6667, 0.3385], ["H", 0.8333, 0.0, 0.3385], ["H", 0.6667, 0.1667, 0.3385], ["H", 0.8333, 0.5, 0.3385], ["H", 0.0, 0.8333, 0.3385], ["H", 0.0, 0.3333, 0.3385], ["Si", 0.9977, 0.5017, 0.9996], ["Si", 0.1647, 0.8313, 0.0013], ["Si", 0.9979, 0.0004, 0.0009], ["Si", 0.1675, 0.3314, 0.0008], ["Si", 0.332, 0.663, 0.0003], ["Si", 0.3276, 0.1615, 0.0004], ["Si", 0.5015, 0.5032, 0.9997], ["Si", 0.6675, 0.8343, 0.9999], ["Si", 0.4941, 0.9956, 0.0006], ["Si", 0.6687, 0.3335, 0.9989], ["Si", 0.8326, 0.6652, 0.0006], ["Si", 0.829, 0.1611, 0.9995], ["C", 0.1663, 0.665, 0.0136], ["C", 0.3307, 0.9986, 0.0147], ["C", 0.165, 0.1656, 0.0145], ["C", 0.3331, 0.4979, 0.0141], ["C", 0.4991, 0.831, 0.0132], ["C", 0.4988, 0.3322, 0.0115], ["C", 0.667, 0.6674, 0.0136], ["C", 0.8319, 0.9988, 0.0143], ["C", 0.6639, 0.1647, 0.0127], ["C", 0.8318, 0.4991, 0.0143], ["C", 0.9983, 0.8328, 0.0135], ["C", 0.9984, 0.3322, 0.0118], ["Si", 0.1666, 0.6662, 0.0545], ["Si", 0.3329, 0.9999, 0.0549], ["Si", 0.1664, 0.1665, 0.0549], ["Si", 0.3334, 0.4995, 0.0547], ["Si", 0.4999, 0.8328, 0.0543], ["Si", 0.4999, 0.3331, 0.0537], ["Si", 0.6667, 0.6668, 0.0544], ["Si", 0.8328, 0.9996, 0.0547], ["Si", 0.6661, 0.1664, 0.054], ["Si", 0.8329, 0.4997, 0.0546], ["Si", 0.9995, 0.8332, 0.0545], ["Si", 0.9995, 0.3331, 0.0539], ["C", 0.1667, 0.5, 0.068], ["C", 0.3333, 0.8333, 0.068], ["C", 0.1667, 1.0, 0.068], ["C", 0.3333, 0.3333, 0.068], ["C", 0.5, 0.6667, 0.068], ["C", 0.5, 0.1667, 0.068], ["C", 0.6667, 0.5, 0.068], ["C", 0.8333, 0.8333, 0.068], ["C", 0.6667, 1.0, 0.068], ["C", 0.8333, 0.3333, 0.068], ["C", 0.0, 0.6667, 0.068], ["C", 0.0, 0.1667, 0.068], ["Si", 0.1667, 0.5, 0.109], ["Si", 0.3333, 0.8333, 0.109], ["Si", 0.1667, 1.0, 0.109], ["Si", 0.3333, 0.3333, 0.109], ["Si", 0.5, 0.6667, 0.109], ["Si", 0.5, 0.1667, 0.109], ["Si", 0.6667, 0.5, 0.109], ["Si", 0.8333, 0.8333, 0.109], ["Si", 0.6667, 1.0, 0.109], ["Si", 0.8333, 0.3333, 0.109], ["Si", 0.0, 0.6667, 0.109], ["Si", 0.0, 0.1667, 0.109], ["C", 0.1667, 0.6667, 0.1227], ["C", 0.3333, 0.0, 0.1227], ["C", 0.1667, 0.1667, 0.1227], ["C", 0.3333, 0.5, 0.1227], ["C", 0.5, 0.8333, 0.1227], ["C", 0.5, 0.3333, 0.1227], ["C", 0.6667, 0.6667, 0.1227], ["C", 0.8333, 0.0, 0.1227], ["C", 0.6667, 0.1667, 0.1227], ["C", 0.8333, 0.5, 0.1227], ["C", 0.0, 0.8333, 0.1227], ["C", 0.0, 0.3333, 0.1227], ["Si", 0.1667, 0.6667, 0.1636], ["Si", 0.3333, 0.0, 0.1636], ["Si", 0.1667, 0.1667, 0.1636], ["Si", 0.3333, 0.5, 0.1636], ["Si", 0.5, 0.8333, 0.1636], ["Si", 0.5, 0.3333, 0.1636], ["Si", 0.6667, 0.6667, 0.1636], ["Si", 0.8333, 0.0, 0.1636], ["Si", 0.6667, 0.1667, 0.1636], ["Si", 0.8333, 0.5, 0.1636], ["Si", 0.0, 0.8333, 0.1636], ["Si", 0.0, 0.3333, 0.1636], ["C", 1.0, 0.5, 0.1771], ["C", 0.1667, 0.8333, 0.1771], ["C", 0.0, 0.0, 0.1771], ["C", 0.1667, 0.3333, 0.1771], ["C", 0.3333, 0.6667, 0.1771], ["C", 0.3333, 0.1667, 0.1771], ["C", 0.5, 0.5, 0.1771], ["C", 0.6667, 0.8333, 0.1771], ["C", 0.5, 1.0, 0.1771], ["C", 0.6667, 0.3333, 0.1771], ["C", 0.8333, 0.6667, 0.1771], ["C", 0.8333, 0.1667, 0.1771], ["Si", 1.0, 0.5, 0.2181], ["Si", 0.1667, 0.8333, 0.2181], ["Si", 0.0, 0.0, 0.2181], ["Si", 0.1667, 0.3333, 0.2181], ["Si", 0.3333, 0.6667, 0.2181], ["Si", 0.3333, 0.1667, 0.2181], ["Si", 0.5, 0.5, 0.2181], ["Si", 0.6667, 0.8333, 0.2181], ["Si", 0.5, 1.0, 0.2181], ["Si", 0.6667, 0.3333, 0.2181], ["Si", 0.8333, 0.6667, 0.2181], ["Si", 0.8333, 0.1667, 0.2181], ["C", 0.1667, 0.6667, 0.2317], ["C", 0.3333, 0.0, 0.2317], ["C", 0.1667, 0.1667, 0.2317], ["C", 0.3333, 0.5, 0.2317], ["C", 0.5, 0.8333, 0.2317], ["C", 0.5, 0.3333, 0.2317], ["C", 0.6667, 0.6667, 0.2317], ["C", 0.8333, 0.0, 0.2317], ["C", 0.6667, 0.1667, 0.2317], ["C", 0.8333, 0.5, 0.2317], ["C", 0.0, 0.8333, 0.2317], ["C", 0.0, 0.3333, 0.2317], ["H", 0.1667, 0.6667, 0.2549], ["H", 0.3333, 0.0, 0.2549], ["H", 0.1667, 0.1667, 0.2549], ["H", 0.3333, 0.5, 0.2549], ["H", 0.5, 0.8333, 0.2549], ["H", 0.5, 0.3333, 0.2549], ["H", 0.6667, 0.6667, 0.2549], ["H", 0.8333, 0.0, 0.2549], ["H", 0.6667, 0.1667, 0.2549], ["H", 0.8333, 0.5, 0.2549], ["H", 0.0, 0.8333, 0.2549], ["H", 0.0, 0.3333, 0.2549], ["O", 0.4751, 0.1358, 0.9244], ["O", 0.9346, 0.0463, 0.8448], ["O", 0.4945, 0.9782, 0.6291], ["O", 0.907, 0.875, 0.6765], ["Ta", 0.7878, 0.8955, 0.8232], ["O", 0.6732, 0.3523, 0.6284], ["O", 0.5733, 0.1141, 0.8572], ["O", 0.1682, 0.8334, 0.9659], ["Ta", 0.1462, 0.1394, 0.9363], ["Ta", 0.0678, 0.8623, 0.6676], ["Ta", 0.4138, 0.6101, 0.761], ["O", 0.5959, 0.0935, 0.7886], ["O", 0.7179, 0.8993, 0.7249], ["Ga", 0.8456, 0.979, 0.6519], ["Ta", 0.2981, 0.842, 0.7249], ["O", 0.982, 0.1272, 0.917], ["O", 0.1487, 0.8507, 0.7058], ["O", 0.6941, 0.9846, 0.6736], ["O", 0.6208, 0.9059, 0.8271], ["O", 0.1534, 0.7139, 0.7546], ["O", 0.0096, 0.1346, 0.7371], ["O", 0.6776, 0.8375, 0.9641], ["O", 0.5143, 0.3111, 0.8849], ["O", 0.3735, 0.368, 0.679], ["Ta", 0.7027, 0.3144, 0.7112], ["O", 0.2042, 0.5187, 0.9138], ["O", 0.7952, 0.4498, 0.8488], ["O", 0.8688, 0.5749, 0.7925], ["O", 0.9764, 0.473, 0.6285], ["O", 0.1769, 0.004, 0.918], ["O", 0.69, 0.3497, 0.9636], ["O", 0.3797, 0.5854, 0.8603], ["Ta", 0.2735, 0.6198, 0.8352], ["O", 0.8656, 0.1708, 0.6281], ["O", 0.5804, 0.2959, 0.7421], ["O", 0.9103, 0.7741, 0.7454], ["O", 0.6728, 0.8476, 0.6286], ["O", 0.506, 0.5261, 0.9639], ["O", 0.3764, 0.6525, 0.7971], ["Ta", 0.9522, 0.6356, 0.756], ["O", 0.6919, 0.4662, 0.6843], ["O", 0.8673, 0.4845, 0.7304], ["Ta", 0.3995, 0.2153, 0.6663], ["Ta", 0.6053, 0.1922, 0.8953], ["O", 0.6742, 0.0574, 0.9089], ["O", 0.0005, 0.0155, 0.9655], ["O", 0.242, 0.2927, 0.8605], ["O", 0.2253, 0.0662, 0.6764], ["O", 0.6018, 0.6477, 0.7629], ["O", 0.3575, 0.6734, 0.6296], ["O", 0.2993, 0.1357, 0.9651], ["O", 0.8561, 0.3576, 0.6754], ["O", 0.3331, 0.8232, 0.8322], ["O", 0.4856, 0.6756, 0.6755], ["Ta", 0.789, 0.0105, 0.9317], ["O", 0.7858, 0.3466, 0.9064], ["O", 0.2908, 0.3147, 0.9169], ["O", 0.8351, 0.9302, 0.7854], ["Ta", 0.4774, 0.1736, 0.7751], ["O", 0.998, 0.9964, 0.6286], ["Ga", 0.932, 0.4581, 0.8744], ["Ta", 0.7096, 0.5088, 0.8221], ["O", 0.8163, 0.1382, 0.9645], ["O", 0.9859, 0.5145, 0.9646], ["O", 0.1241, 0.6089, 0.8621], ["O", 0.271, 0.4152, 0.7545], ["O", 0.9598, 0.3038, 0.8653], ["O", 0.3758, 0.0748, 0.811], ["Ta", 0.5139, 0.8596, 0.6588], ["O", 0.8275, 0.653, 0.6277], ["O", 0.3938, 0.8684, 0.6872], ["O", 0.0837, 0.2002, 0.8009], ["O", 0.4765, 0.4929, 0.6276], ["O", 0.5344, 0.1847, 0.6861], ["Ta", 0.4301, 0.4254, 0.8784], ["O", 0.2886, 0.159, 0.7642], ["O", 0.7583, 0.8389, 0.915], ["O", 0.9873, 0.6585, 0.6718], ["Ga", 0.7695, 0.8197, 0.7516], ["O", 0.581, 0.3546, 0.7978], ["Ta", 0.3534, 0.5102, 0.6566], ["O", 0.3285, 0.6401, 0.965], ["Ta", 0.4966, 0.002, 0.8241], ["O", 0.7732, 0.7151, 0.828], ["O", 0.1335, 0.4356, 0.8214], ["O", 0.7647, 0.1903, 0.7222], ["Ga", 0.8427, 0.0769, 0.7127], ["O", 0.9843, 0.5919, 0.9074], ["Ta", 0.9989, 0.3267, 0.6569], ["Ta", 0.1525, 0.2167, 0.7638], ["O", 0.1874, 0.3281, 0.9646], ["O", 0.1724, 0.469, 0.6754], ["Ta", 0.832, 0.5006, 0.9384], ["O", 0.7139, 0.551, 0.9183], ["O", 0.3867, 0.7201, 0.7343], ["O", 0.3638, 0.1808, 0.6269], ["O", 0.4837, 0.5716, 0.9103], ["Ga", 0.673, 0.6756, 0.9384], ["Ta", 0.0704, 0.2544, 0.8421], ["Ta", 0.3155, 0.961, 0.9397], ["O", 0.1692, 0.3564, 0.6284], ["Ga", 0.1771, 0.6638, 0.9008], ["O", 0.1567, 0.8513, 0.6307], ["Ta", 0.3258, 0.4975, 0.9386], ["Ta", 0.8196, 0.5069, 0.6541], ["O", 0.4655, 0.977, 0.9659], ["O", 0.8255, 0.6573, 0.9648], ["O", 0.3158, 0.8393, 0.911], ["O", 0.5465, 0.4872, 0.845], ["O", 0.9623, 0.1635, 0.679], ["O", 0.4014, 0.0047, 0.7461]]}, "definitions": "The barrier for holes is the channel's valence edge less the insulator's, and that for electrons is the insulator's conduction edge less the channel's. By our own rule, the glass's valence edge passes over one filled level for every 20 anions, which in oxides usually puts it 0.2 to 0.7 eV under the highest, and with nitrogen can put it further. Its conduction edge passes over up to as many empty levels that are spread over fewer than ten atoms.", "run_times": ["r²SCAN and HSE06 on the channel's crystal (8 atoms): 8 s on 16 vCPUs (Intel Xeon).", "melt, quench and vibrations of the glass with PET-MAD, 6 runs (99 atoms): 1,839 to 2,091 s each on 4 vCPUs (AMD EPYC).", "r²SCAN relaxation of the glass in the DFT code, 6 runs (99 atoms): 209 to 669 s each on 16 vCPUs (AMD EPYC, Intel Xeon).", "levels of the glass in the DFT code, once with HSE06 and twice with dielectric-dependent PBE0, 6 runs (99 atoms): 285 to 848 s each on 16 vCPUs (AMD EPYC).", "melt and quench of the insulator on the channel with PET-MAD, 10 runs (279 atoms): 1,300 to 1,886 s each on 16 vCPUs (AMD EPYC).", "r²SCAN relaxation of the stack in the DFT code, 10 runs (375 atoms): 225 to 409 s each on 16 vCPUs (AMD EPYC)."]}